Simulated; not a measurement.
{"formula": "Y5Sc4Rh4", "space_group": "I4/m", "property": "plasma frequency and Fermi velocity", "method": {"name": "r²SCAN", "program": "The DFT code and BoltzTraP2 26.3.1", "known_error": "In our tests on 28 metals, its plasma frequencies missed the measured ones by 13% in the median and were mostly too high, most of all in the magnets Fe and FeSn, at 1.7 and 2.6 times the measured."}, "notes": ["BoltzTraP2 interpolated the bands from 810 irreducible k-points. The sums over the Fermi surface are at 300 K, without spin–orbit coupling. The plasma frequency is Drude's, unscreened. All electrons are taken to have one mean free path λ, which isn't calculated. Correlations that make electrons heavier are left out."], "structure": {"cell": {"a": 11.964, "c": 4.15}, "sites": [["Y", "2a", 0, 0, 0], ["Y", "8h", 0.3101, 0.3698, 0], ["Sc", "8h", 0.1079, 0.5932, 0], ["Rh", "8h", 0.0756, 0.2576, 0]], "relaxed_in": "r²SCAN", "starting_structure": "a calculated one from the Alexandria database"}, "values": {"plasma_frequency_eV": 1.85, "rms_fermi_velocity_1e5_m_per_s": 1.76, "resistivity_times_mean_free_path_1e-16_ohm_m2": 28.0, "lowest_plasma_frequency_eV": 1.61, "highest_plasma_frequency_eV": 2.26, "resistivity_times_mean_free_path_along_best_axis_1e-16_ohm_m2": 19.8, "resistivity_times_mean_free_path_along_worst_axis_1e-16_ohm_m2": 35.4}, "ground_state": {"method": "r²SCAN", "program": "dft", "energy_above_hull_meV_per_atom": 54, "magnetic_order": "none"}, "notes_on_the_results": {"notes": ["The plasma frequency is 1.61 eV in the ab plane and 2.26 along c, with a root mean square of 1.85. On their own k-mesh, these sums have 0.96 states per eV and atom at the Fermi level.", "The resistivity times λ is 35.4 × 10⁻¹⁶ Ω m² in the ab plane and 19.8 along c, with a harmonic mean of 28.0."]}, "run_times": {"this_property": ["r²SCAN single point with band energies, 7 runs (13 atoms, 160 k-points): from 11 s (bands at 53 k-points) to 40 s (bands at 810 k-points) on 16 vCPUs (AMD EPYC), summing to 2.5 min.", "BoltzTraP2, band interpolation and Boltzmann transport, 4 runs (13 atoms): from 3 s (11 bands, 53 irreducible k-points) to 6 s (11 bands, 810 irreducible k-points) on 4 vCPUs (AMD EPYC), summing to 17 s.", "Together these used 41 vCPU-minutes."]}}